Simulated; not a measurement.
{"formula": "Sc2FeSnC", "space_group": "P4/mmm", "property": "magnetic ground state among collinear orders", "method": {"name": "r²SCAN", "program": "dft", "known_error": "On metals of V to Ni other than oxides and halides in our tests, it told rightly whether a magnet has a net moment or is an antiferromagnet in 82 of 96, made strong magnets' net moments 14% too large on average, and gave moments to 13 of 22 that have no magnetic order. Its competing phases and elements may have used any of our builds. Put on one zero, their energies agreed within 0.13 meV per atom in nine of ten, but about one magnetic run in fifty ended in another state."}, "notes": ["The moments are spins alone, and a site's is that within a sphere whose radius is about 0.4 of its atom's shortest bond.", "The values with spin–orbit coupling rest on a further run, with no atom moved and the spins started along c. All the others leave it out.", "r²SCAN puts the magnetic metals Cr, Fe and Co too low in energy beside many of their compounds, so one that has been made can seem unstable, most of all where that element is among its competing phases.", "Plain r²SCAN's moments in the antiferromagnetic metals that we tested were about right where the measured ones are large, but 1 to 2 μB too high where those are about 2 μB or less. Plain r²SCAN also gives moments, small or large, to many metals that have no magnetic order."], "caution": "Some of these results are doubtful; see the notes after them.", "values": {"magnetic_order": "antiferromagnetic", "kind_of_order_is_decided_in_this_method": true, "net_moment_μB_per_formula_unit": 0.0, "site_moments_μB": {"Fe": [2.48, -2.48]}, "with_spin_orbit": {"sizes_of_spin_moments_μB": {"Fe": 2.48}}, "without_it_on_the_same_k_points": {"sizes_of_spin_moments_μB": {"Fe": 2.48}}, "list_of_orders": [{"order": "the ground state's order (spins opposed in all of the Fe–Fe pairs at 3.96 Å, half at 4.57 Å and all at 6.47 Å)", "energy_meV_per_magnetic_atom": -215}, {"order": "spins opposed in all of the Fe–Fe pairs at 3.96 Å, 3/4 at 4.57 Å and half at 6.47 Å", "energy_meV_per_magnetic_atom": -191}, {"order": "spins opposed in all of the Fe–Fe pairs at 3.96 Å, half at 4.57 Å and half at 6.47 Å", "energy_meV_per_magnetic_atom": -180}, {"order": "spins opposed in all of the Fe–Fe pairs at 3.96 Å, all at 4.57 Å and none at 6.47 Å", "energy_meV_per_magnetic_atom": -155}, {"order": "parallel spins", "energy_meV_per_magnetic_atom": 0}]}, "structure": {"cell": {"a": 4.605, "c": 3.896}, "sites": [["Sc", "2e", 0, 0.5, 0.5], ["Fe", "1a", 0, 0, 0], ["Sn", "1c", 0.5, 0.5, 0], ["C", "1b", 0, 0, 0.5]], "relaxed_in": "r²SCAN", "starting_structure": "a calculated one from the Alexandria database"}, "ground_state": {"method": "r²SCAN", "program": "dft", "energy_above_hull_meV_per_atom": 60}, "notes_on_the_results": {"notes": ["By their coarse meshes of k-points, the list's energies can be several meV off.", "Spins are opposed in all of the Fe–Fe pairs at 3.90 Å and in half at 4.61 Å. The spins form alternating (101) layers, 3.0 Å apart.", "This is the lowest state found from nine collinear starts. The list's distances and energies, per Fe, are from rougher runs with fewer k-points, on the structure relaxed from parallel spins. With the two compared states relaxed and with the full k-points, this state lies 229 meV per Fe below parallel spins. The list leaves out further states, from −142 up."]}}